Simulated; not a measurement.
{"step": "Mo((CH3)3CN)2(N(CH3)2)* → Mo((CH3)3CN)2* + N(CH3)2*", "face": "Mo₃Si(110)", "about": "Part of a network of reactions for the thermal atomic layer deposition of Mo3Si on itself. The slab was cut from the crystal at rev-vdW-DF2's lattice (a = 4.891 Å), and is 6.7 Å thick, with its lowest 44% of atoms held and Si outermost. In rev-vdW-DF2 it had the lowest surface energy of 15 endings of 5 low-index faces that aren't polar, each in its smallest cell, at chemical potentials midway between those of the film's equilibria with its two neighbouring solids. In rev-vdW-DF2's tests of this slab with Cl, CO and an adatom, a finer k-mesh than the energies' moved an energy of adsorption by up to 0.008 eV (0.5%), a wider cell (where the site was the same) by 0.005 eV (0.3%), and more held layers by 0.05 eV (3.1%), where the percentages are of those energies' mean size.", "method": "Plane-wave PAW DFT in our DFT code. rev-vdW-DF2 made the structures and vibrations, from starts that learned potentials proposed, and r²SCAN+rVV10, optB88-vdW and RPBE are single points on those structures. optB88-vdW is close kin to rev-vdW-DF2, so their agreement shows little, and RPBE has no dispersion, so it binds large fragments too weakly. A star marks what is adsorbed. Each fragment is alone in its cell on a clean face, where a film that grows is crowded and rough. Energies are electronic, with no zero-point energy unless they say so. The slab is Mo72Si36, with its lowest 48 atoms held, in a cell of 2.03 nm² by 25 Å, with a dipole correction. Its k-mesh is 2×2 shifted for structures and 2×2 shifted for energies, which are extrapolated from a Gaussian smearing of 0.2 eV. Each energy had a search for lower electronic states. rev-vdW-DF2's also tested for a magnet, and the other methods have spin only where it found one. Wavenumbers are with the slab held still, so by the reduced mass the stretch of a bond to one of its atoms is too low, by up to about half where that atom is much the lighter. Reactants and products are each at their lowest found, and apart, from runs that aren't among those timed here. Atoms count as bonded within 1.22 times the sum of their covalent radii plus 0.1 Å, and hollows of different stacking aren't told apart.", "search": "The learned potential PET-MAD began 18 scans and 40 guesses with the bonds half made, and refined the lowest, which it also tried at 24 other places. Another learned potential climbed from 32 copies of the lowest tops. DFT tried 2 of the lowest paths, and a lower one may exist. Moves between sites and conformers are taken to be faster than the step. One calculator jumped between all these structures, which is the likely cause of any warning on its trajectory's energy.", "known_errors": ["Against 15 barriers of small molecules on Ru, Rh, Ir and NiAl, derived from measurements (three are those of functionals that match molecular beams, one of them RPBE), the mean absolute error was 0.41 eV (46% of the mean size) in rev-vdW-DF2, 0.50 (55%) in r²SCAN+rVV10, 0.35 (39%) in optB88-vdW and 0.16 (18%) in RPBE. On average rev-vdW-DF2 put the 7 from the gas 0.56 eV (77%) too low, the 5 splittings on the surface 0.29 eV (31%) too low and the 3 recombinations 0.28 eV (22%) too high. In rev-vdW-DF2, 29 differences between them of over 0.2 eV (0.87 on average) were 58% off, and 86% had the right sign. So rev-vdW-DF2 missed our pass mark (0.2 eV and 25%, with differences under 50% off and 85% right in sign). RPBE met it. Trends between faces are barely tested. No measured case had a halogen, a precursor or a large ligand, or was on Mo or a silicide.", "In all 26 whole reactions that were checked against tabulated enthalpies (of metal halides, carbonyls and RuO₄), all four methods put the way from the gaseous precursor to the film too far uphill, by a mean 1.6 to 1.9 eV a molecule (47% to 57% of the mean size). Their spread doesn't show this error, and how it's shared among the steps is unknown.", "A random 162 steps were searched again on PET-MAD alone, about three times as hard and from another seed. In rev-vdW-DF2 its top was over 0.1 eV lower (about 14% of a typical barrier) in 24, and that much higher in 11. Only 10 of the lower ones were converged saddles that lead to the products, and those were at most 0.5 eV lower.", "As a test of the program alone, VASP made r²SCAN+rVV10 single points on the same structures for 1099 steps of smaller fragments without spin. Its barriers differed from our DFT code's by a mean 0.004 eV (0.6% of their mean size), and by at most 0.03."], "outcome": "The top is a saddle that was converged on DFT's forces, with a negative curvature along its mode. DFT relaxations from its two sides gave the structures before and after it. Those could stop at 0.05 eV/Å, so either may be a shelf and no true minimum.", "top_above_the_reactants_eV": {"rev-vdW-DF2": 0.49, "r²SCAN+rVV10": 0.5, "optB88-vdW": 0.55, "RPBE": 0.84, "range": "0.35 eV, 59% of their mean size (0.06 eV without RPBE)"}, "reaction_energy_eV": {"rev-vdW-DF2": -0.57, "r²SCAN+rVV10": -0.5, "optB88-vdW": -0.53, "RPBE": -0.55, "range": "0.07 eV, 13% of their mean size (0.07 eV without RPBE)", "signs": "agree"}, "rates": {"about": "By transition-state theory, at kT/h over the highest in free energy of the top and the two sides, with no tunnelling, diffusion or count of equivalent paths. Where two fragments meet, a constant is per site, and is to be multiplied by both coverages. The adsorbate's atoms vibrate harmonically on a rigid slab, with imaginary modes and those under 50 cm⁻¹ raised to that, which understates the entropy of what is loosely bound.", "°C": [200, 300, 400], "forward": {"rev-vdW-DF2_zero_point_change_to_the_top_eV": -0.04, "rev-vdW-DF2_prefactor_over_the_top_at_300_°C_per_s": "3.3e+12", "log10_rate_constant_per_s": {"rev-vdW-DF2": [7.8, 8.6, 9.2], "r²SCAN+rVV10": [7.6, 8.5, 9.1], "optB88-vdW": [7.1, 8.1, 8.8], "RPBE": [4.0, 5.5, 6.6], "range": [3.8, 3.1, 2.6], "range_without_RPBE": [0.7, 0.5, 0.4]}}, "backward": {"rev-vdW-DF2_zero_point_change_to_the_top_eV": -0.01, "rev-vdW-DF2_prefactor_over_the_top_at_300_°C_per_s": "1.8e+12", "log10_rate_constant_per_s": {"rev-vdW-DF2": [1.1, 3.1, 4.4], "r²SCAN+rVV10": [1.7, 3.6, 4.9], "optB88-vdW": [1.0, 2.9, 4.3], "RPBE": [-2.4, 0.2, 2.0], "range": [4.1, 3.4, 2.9], "range_without_RPBE": [0.7, 0.7, 0.6]}}}, "in_rev-vdW-DF2": {"apart": {"Mo((CH3)3CN)2(N(CH3)2)*": "Mo to 2 Mo and 2 Si; N to 1 Si (×2)", "Mo((CH3)3CN)2*": "Mo to 3 Mo and 3 Si; N to 1 Si (×2)", "N(CH3)2*": "N to 1 Mo and 1 Si"}, "along_the_path": {"before": {"eV_against_the_top_on_the_structures_mesh": -0.24, "parting_Mo1–N34_Å": 2.22, "bonded": "Mo to 3 Mo and 3 Si; N to 1 Si (×2); N to 1 Mo and 1 Si"}, "top": {"eV_against_the_top_on_the_structures_mesh": 0.0, "parting_Mo1–N34_Å": 3.03, "bonded": "Mo to 3 Mo and 3 Si; N to 1 Si (×2); N to 1 Mo and 1 Si"}, "after": {"eV_against_the_top_on_the_structures_mesh": -0.6, "parting_Mo1–N34_Å": 3.88, "bonded": "Mo to 3 Mo and 3 Si; N to 1 Si; N to 1 Mo and 1 Si (×2)"}}, "at_the_top": {"bonds_to_the_slab_Å": {"Mo1–Si(s)": [2.56, 2.69, 3.05], "Mo1–Mo(s)": [2.65, 2.71, 2.83], "N15–Si(s)": [1.83], "N29–Si(s)": [1.78], "N29–Mo(s)": [2.38], "N34–Si(s)": [1.81]}, "own_bonds_Å": {"C2–C6": 1.53, "C6–C7": 1.54, "C6–C11": 1.53, "Mo1–N15": 1.93, "C6–N15": 1.48, "C16–C20": 1.53, "C20–C21": 1.54, "C20–C25": 1.53, "Mo1–N29": 2.05, "C20–N29": 1.5, "C30–N34": 1.46, "N34–C35": 1.46}, "bader_charge_e": -2.07, "bader_charges_e": {"Mo1": 0.92, "C2": 0.02, "C6": 0.36, "C7": 0.02, "C11": 0.01, "N15": -1.46, "C16": 0.02, "C20": 0.33, "C21": 0.02, "C25": -0.01, "N29": -1.51, "C30": 0.33, "N34": -1.36, "C35": 0.33}, "work_function_eV": {"clean": 4.7, "with_it": 3.91}, "d_band_centre_of_the_bonded_atoms_when_clean_eV": -0.36, "largest_move_of_a_slab_atom_Å": 0.26, "wavenumbers_cm-1": "53i 44 60 66 79 99 101 108 127 143 153 158 163 182 194 209 216 227 238 254 261 266 269 279 280 281 288 292 310 354 366 381 402 455 483 493 500 502 535 649 772 781 885 894 897 903 910 915 928 933 974 1004 1006 1012 1014 1030 1069 1110 1137 1147 1153 1192 1197 1199 1215 1217 1327 1339 1340 1345 1368 1370 1380 1401 1409 1412 1415 1419 1422 1426 1426 1434 1434 1437 1438 1439 1445 1451 1458 1460 2867 2868 2882 2927 2928 2929 2933 2934 2935 2956 2969 2987 2995 2998 2999 3001 3005 3009 3010 3011 3021 3023 3028 3046", "structure_Å": "Mo1 0.00 0.00 0.97; C2 -1.51 -0.11 4.25; H3 -2.03 -0.24 5.21; H4 -0.52 -0.57 4.34; H5 -1.39 0.97 4.07; C6 -2.33 -0.75 3.13; C7 -2.45 -2.27 3.38; H8 -2.92 -2.46 4.35; H9 -3.05 -2.74 2.59; H10 -1.45 -2.74 3.38; C11 -3.73 -0.13 3.11; H12 -4.38 -0.63 2.37; H13 -4.20 -0.22 4.10; H14 -3.68 0.94 2.84; N15 -1.63 -0.54 1.84; C16 2.25 0.44 3.39; H17 2.80 1.25 2.88; H18 1.18 0.72 3.40; H19 2.60 0.38 4.43; C20 2.48 -0.88 2.67; C21 1.80 -2.05 3.40; H22 2.17 -2.13 4.44; H23 0.71 -1.92 3.43; H24 2.01 -3.00 2.89; C25 3.98 -1.17 2.62; H26 4.52 -0.41 2.02; H27 4.19 -2.16 2.20; H28 4.40 -1.14 3.64; N29 1.86 -0.81 1.30; C30 1.13 3.51 2.80; H31 1.10 3.14 3.83; H32 0.99 4.61 2.82; H33 2.13 3.32 2.38; N34 0.11 2.85 1.99; C35 -1.23 3.19 2.46; H36 -1.98 2.57 1.95; H37 -1.30 3.00 3.55; H38 -1.48 4.26 2.29; Mo(s) -0.05 -1.47 -1.45; Mo(s) -0.85 0.88 -1.46; Mo(s) 2.04 0.59 -0.61; Si(s) 2.07 -2.05 0.04; Si(s) 0.44 2.55 0.23; Si(s) -2.23 -0.96 0.17"}}, "notes": ["Whatever has over nine atoms other than H is in a wider cell than the rest. Each energy is taken against its own cell's clean slab."], "run_times": ["a search for a fragment's poses with the learned potential PET-MAD (146 atoms): 967 s on 16 vCPUs (AMD EPYC).", "a search for a step's saddles with the learned potential PET-MAD (146 atoms): 1,626 s on 16 vCPUs (Intel Xeon).", "rev-vdW-DF2 search for a saddle and its ends in our DFT code, with the learned potential PET-MAD choosing the steps (146 atoms): 2,618 s on 16 vCPUs (Intel Xeon).", "rev-vdW-DF2 relaxation of a slab in our DFT code (108 atoms): 55 s on 16 vCPUs (AMD EPYC).", "rev-vdW-DF2 single point on a slab in our DFT code, with a search for lower electronic states, 3 runs (108 to 146 atoms): 33 to 512 s each on 16 vCPUs (AMD EPYC, Intel Xeon).", "r²SCAN+rVV10 single point on a slab in our DFT code, with a search for lower electronic states, 2 runs (108 to 146 atoms): 122 to 1,120 s each on 16 vCPUs (AMD EPYC, Intel Xeon).", "optB88-vdW single point on a slab in our DFT code, with a search for lower electronic states, 2 runs (108 to 146 atoms): 48 to 79 s each on 16 vCPUs (AMD EPYC).", "RPBE single point on a slab in our DFT code, with a search for lower electronic states, 2 runs (108 to 146 atoms): 31 to 73 s each on 16 vCPUs (AMD EPYC).", "searches for saddles and their ends with a learned potential, and not DFT (146 atoms): 33 s on one shared H100.", "rev-vdW-DF2 force constants of an adsorbate by finite differences in our DFT code, 7 runs (146 atoms): 1,057 to 5,653 s each on 16 vCPUs (AMD EPYC, Intel Xeon)."]}